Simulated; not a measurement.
{"material": "amorphous Zr₃₁Hf₂₈Ta₂₃Ti₁₈ oxide", "nominal_atomic_percent": {"Hf": 8.99, "O": 67.9, "Ta": 7.38, "Ti": 5.78, "Zr": 9.95}, "how_its_cells_were_made": "The learned potential PET-MAD-S 1.6 cooled 6 melts of about 100 atoms (starting temperature 4200 to 4500 K) at 92 to 290 K/ps, with its pressure corrected to DFT's, to 45% of their starting temperature, and then to 300 K in a few ps. VASP, in r²SCAN+rVV10 without spin, then relaxed each glass's atoms and volume at 0 K. Springs kept the hot anions from pairing. So fast a quench leaves more disorder than a real glass has, and the composition may really crystallise or unmix.", "cells": 6, "density": {"method": "The volume that VASP's r²SCAN+rVV10 gave after the learned potential's quench.", "known_error": "It was 4% from the measured density (root mean square) in 45 oxide glasses and dense films.", "g_per_cm3": 6.89}, "thermal_conductivity": {"method": "Calculated by the harmonic theory of Allen and Feldman, in r²SCAN+rVV10 without spin, by our plane-wave PAW DFT code. That relaxed each cell's atoms again at its volume, to 0.003 eV/Å, and found its force constants by perturbation theory, at 500 eV and Γ. They were interpolated to 4×4×4 wavevectors, with the long-ranged forces of the Born charges. A mode's diffusivity sums its couplings to the others by the heat flux, and we gave that sum's delta function a Gaussian's standard deviation of 1.1 to 1.2 meV, which is four spacings of the lower half of the modes. The modes have Bose–Einstein statistics, and the structure is frozen at every temperature. Anharmonicity, the long free paths of sound waves, any electrons' heat and a film's interfaces are left out.", "known_error": "It usually reads low, and it failed its check on films. For about 55 bulk oxide glasses at room temperature, it gave a median 0.8 of the measured value, and 0.65 to 1.1 for eight in ten. About a quarter of those were measured as diffusivities, which we multiplied by our own heat capacities. For 19 oxide and nitride films the median was 0.8 too, but that range was 0.5 to 1.6, and it predicted the changes between one laboratory's films no better than assuming none. In–Zn and In–Ga–Zn oxides read 0.45 to 0.75, and no oxide of Hf or Zr could be checked. Other temperatures are nearly unchecked, and the cold values can be much lower still, as Si₃N₄'s was at 100 K.", "numerical_tests": "In tests on three to fourteen oxide cells each, other k-points, a higher cutoff or HSE06 moved the value at 300 K by under 2%. Twice the atoms moved Al₂O₃'s by 2%, and SiO₂'s by −1 ± 8%. VASP's force constants, with our own sum, agreed within 3% in two cells.", "cautions": ["Some of these results are doubtful; see the notes after them."], "at_300_k_w_per_m_k": 0.865, "its_standard_error_over_the_cells": 0.04, "by_cell_at_300_k_w_per_m_k": {"1": 0.871, "2": 0.887, "3": 0.792, "4": 0.775, "5": 0.846, "6": 1.02}, "thermal_diffusivity_at_300_k_mm2_per_s": 0.351, "by_temperature_w_per_m_k": {"100 K": 0.41, "150 K": 0.578, "200 K": 0.705, "250 K": 0.798, "300 K": 0.865, "400 K": 0.952, "500 K": 1.0, "600 K": 1.03}, "notes_on_the_results": {"cautions": ["In cell 6, the Bragg reflections are near or over our limit for a glass, so there may be some crystalline order.", "In cell 6, some interpolated modes away from Γ are imaginary, and are left out.", "In cell 6, halving or doubling the Gaussian changes the value at 100 K by 16%."]}}, "minimum_thermal_conductivity": {"method": "Cahill and Pohl's formula, for comparison, with the speeds of sound from Voigt's averages of VASP's r²SCAN+rVV10 elastic constants. For those a learned potential proposed how the ions follow a strain.", "known_error": "For about 75 oxides and nitrides, the value at 300 K was a median 1.0 times the measured one, and 0.7 to 1.6 for eight in ten. Such cells' Young's moduli average about a fifth under the measured ones, so the speeds are probably a tenth low.", "longitudinal_and_transverse_speeds_km_per_s": [4.93, 2.54], "at_300_k_w_per_m_k": 0.93, "at_high_temperature_w_per_m_k": 1.0}, "thermodynamics": {"method": "Our harmonic sums over the same r²SCAN+rVV10 modes of our DFT code, at constant volume.", "known_error": "They weren't checked against measurements. They leave out anharmonicity, expansion, the glass transition and the configurational entropy.", "heat_capacity_j_per_g_k": {"100 K": 0.143, "150 K": 0.219, "200 K": 0.279, "250 K": 0.324, "300 K": 0.357, "400 K": 0.4, "500 K": 0.425, "600 K": 0.44}, "vibrational_entropy_at_300_k_j_per_k_and_mole_of_atoms": 19.2, "zero_point_energy_mev_per_atom": 70.5}, "vibrations": {"method": "Our sums over the same harmonic r²SCAN+rVV10 modes and Allen–Feldman diffusivities of our DFT code, with the cells pooled. A participation ratio is 1 where all atoms share a mode's energy equally.", "known_error": "They weren't checked against measurements. In four cells of various glasses, VASP's wavenumbers agreed within about 5 cm⁻¹ (root mean square). So small a cell describes the lowest band poorly, and overstates a localised mode's participation ratio.", "columns": ["per cent of the modes", "their mean diffusivity in mm²/s", "per cent of the conductivity at 300 K", "their mean participation ratio at Γ", "per cent of the infrared intensity at Γ, by the Born charges of every cell"], "by_wavenumber_per_cm": {"0 to 50": [1.7, 0.952, 6.2, 0.17, 0.1], "50 to 100": [6.8, 0.509, 13.0, 0.23, 0.6], "100 to 150": [8.6, 0.392, 12.5, 0.28, 1.4], "150 to 200": [8.7, 0.359, 11.3, 0.36, 2.8], "200 to 250": [8.6, 0.324, 9.7, 0.39, 5.1], "250 to 300": [8.3, 0.317, 8.7, 0.41, 10.3], "300 to 350": [7.5, 0.316, 7.4, 0.41, 11.5], "350 to 400": [7.0, 0.305, 6.3, 0.38, 10.8], "400 to 450": [6.9, 0.293, 5.6, 0.36, 11.1], "450 to 500": [6.8, 0.278, 4.8, 0.34, 9.8], "500 to 550": [5.9, 0.267, 3.7, 0.29, 9.5], "550 to 600": [5.1, 0.276, 3.0, 0.29, 7.6], "600 to 650": [4.5, 0.301, 2.6, 0.28, 6.0], "650 to 700": [3.5, 0.295, 1.8, 0.25, 5.1], "700 to 750": [2.8, 0.34, 1.4, 0.28, 2.3], "750 to 800": [2.7, 0.309, 1.1, 0.22, 2.3], "800 to 850": [2.4, 0.255, 0.7, 0.16, 2.0], "850 to 900": [1.3, 0.174, 0.2, 0.1, 1.0], "900 to 950": [0.7, 0.081, 0.1, 0.07, 0.5], "950 to 1000": [0.2, 0.017, 0.0, 0.04, 0.2]}}, "dielectric_response": {"method": "Perturbation theory in r²SCAN+rVV10 by our DFT code, on a shifted 2×2×2 mesh, with the ions' part from the harmonic modes at Γ. One soft mode can dominate that part in a cell, so these are medians over every cell.", "known_error": "These weren't themselves checked against measurements. In 356 oxide cells both constants were a median 2% above those of a method in VASP, whose static constant erred by about 25% against measured oxides. That one was 1.6 to 1.8 times too high for five of nine films with much La or Zr, and only 0.4 to 0.6 of the four highest measured constants, those of Nb₂O₅, SrTa₂O₆, LaLuO₃ and a bismuth borate.", "electronic_dielectric_constant": 4.61, "static_dielectric_constant": 21.5, "mean_born_charges_e": {"Hf": 5.21, "O": -2.53, "Ta": 5.97, "Ti": 4.91, "Zr": 5.28}}, "notes_on_the_results": {"remarks": ["1 of the 6 melts showed Bragg peaks at first, and ended amorphous only when cooled again, faster."]}, "run_times": ["r²SCAN+rVV10 relaxation, perturbation theory with a field and Allen–Feldman sums in our DFT code, 6 runs (96 to 103 atoms): 534 to 789 s each on 16 vCPUs (AMD EPYC)."]}